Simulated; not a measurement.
{"formula": "Ho2Fe3Si5", "space_group": "P4/mnc", "property": "orbital make-up of the electronic states", "method": {"name": "r²SCAN, with Löwdin's projections of the states", "program": "our DFT code", "known_error": "In our tests on 61 crystals, our DFT code and VASP agreed within 0.05 eV on a centre and 1 point on a share nine times in ten, but another choice of orbitals often changes a share by 10 to 60% of itself, and typically moves a centre by 0.1 eV, or by 0.3 for an early metal's d and 0.7 for a metal's p."}, "notes": ["Our DFT code projects the states on free atoms' orbitals, made orthogonal by Löwdin's method, and our own script averages over energy, so counts and shares are approximate.", "A shell's centre is the mean energy of the middle 80% of its filled states, over all its element's atoms, and its marks are the means around their 10% and 90% points. Its count includes its share of the bonds, so a formally empty shell has one too.", "Energies are from the Fermi level, and states are counted down to −12 eV, or −17 for Ho 5d and Si 3p. A shell may have gaps between its marks, so its centre is a mean and needn't be a level. Weight in a distant band can pull a mark far out, and the centre too.", "Densities of states are of both spins, and are converged to about 5%, except beside narrow peaks and in dips. Those at the Fermi level are averaged over about 0.1 eV, so beside a steep edge they take in its tail.", "The rest of the states lies in shells that aren't named, such as most elements' outer s, or in no orbital, as between the atoms. Most metals' empty p shells aren't projected on, so their neighbours' counts and shares take in part of that weight.", "The d shell of Ho is wide enough to take in part of the neighbours' states, so its weight in the filled states and at the Fermi level can be too high.", "The remaining notes are on the crystal's structure and ground state.", "Ho is calculated as trivalent, with its 4f electrons held in the core, so their moment and levels are left out. Its PAW file is pslibrary's, regenerated with an added f projector that was set by agreement with VASP.", "r²SCAN can give a metal moments that are too large, or that the real one lacks, and can choose the wrong order."], "caution": "The crystal's structure or ground state is in some doubt; see the notes after the results.", "values": {"filled_shells": {"Ho 5d": {"electrons_per_atom": 2.5, "centre_eV": -3.16, "lower_mark_eV": -8.2, "upper_mark_eV": -0.7}, "Fe 3d": {"electrons_per_atom": 7.1, "centre_eV": -1.88, "lower_mark_eV": -4.1, "upper_mark_eV": -0.6}, "Si 3p": {"electrons_per_atom": 2.8, "centre_eV": -4.03, "lower_mark_eV": -8.4, "upper_mark_eV": -1.4}}, "states_at_the_fermi_level_per_eV_per_atom": 0.3, "mean_states_per_eV_per_atom_in_ranges_from_the_fermi_level": {"−1.5 to 0 eV": 0.84, "−0.3 to 0 eV": 0.38, "0 to 0.3 eV": 0.27, "0 to 1.5 eV": 0.44}, "shares_at_the_fermi_level_percent": {"Fe 3d": 60, "Ho 5d": 17, "Si 3p": 17, "the rest": 6}, "states_at_the_fermi_level_per_eV_per_atom_of_its_element": {"Ho 5d": 0.26, "Fe 3d": 0.61, "Si 3p": 0.1}}, "structure": {"cell": {"a": 10.29, "c": 5.451}, "sites": [["Ho", "8h", 0.0689, 0.2372, 0], ["Fe", "4d", 0, 0.5, 0.25], ["Fe", "8h", 0.3544, 0.6237, 0], ["Si", "4e", 0, 0, 0.2703], ["Si", "8g", 0.1774, 0.6774, 0.25], ["Si", "8h", 0.1788, 0.4793, 0]], "relaxed_in": "r²SCAN", "starting_structure": "a calculated one from the Materials Project"}, "ground_state": {"method": "r²SCAN", "program": "our DFT code", "energy_above_hull_meV_per_atom": 0, "magnetic_order_without_4f_moments": "antiferromagnetic", "kind_of_order_is_decided_in_this_method": false}, "notes_on_the_results": {"notes": ["Within 1.5 eV of the Fermi level the density of states, per eV and atom and averaged over about 0.1 eV, is highest (1.26) at −1.35 eV. Within 1.5 eV of the Fermi level it is lowest (0.20) at +0.65 eV.", "The remaining notes are on the crystal's structure and ground state.", "The magnetic order is undecided, since the lowest states are too close to rank with confidence."]}, "run_times": {"this_property": ["Our DFT code, r²SCAN single point with density of states (40 atoms, 112 k-points, 588-point k-mesh for the density of states, spin-polarised): 11 min on 16 vCPUs (AMD EPYC)."]}}